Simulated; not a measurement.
{"formula": "LaScIrO6", "space_group": "P-31c", "property": "effective masses", "method": {"name": "r²SCAN without spin–orbit coupling or phonons, as the bare bands' conductivity masses, averaged over each edge's carriers at 300 K", "program": "The DFT code and BoltzTraP2 26.3.1", "known_error": "We have no test on magnets or on bands as narrow as its electrons' and holes', whose masses depend strongly on the functional, and whose real carriers often hop as small polarons."}, "notes": ["A carrier's mass is the harmonic mean over directions.", "The distance to the next band is the least at one k-point, among the states within 0.1 eV of the edge.", "The masses are averaged over magnetic domains.", "Spin–orbit coupling on its heavy atoms can change the masses markedly.", "The moments are held in their order, which a real crystal may have lost at 300 K. Another order, even of nearly the same energy, can halve or double a heavy mass.", "The remaining notes are on the crystal's structure and ground state.", "With spin–orbit coupling a gap in r²SCAN is usually too narrow, so it needn't be nearer the real one than the gap without.", "The magnetic orders were compared without spin–orbit coupling, which is strong on Ir, and can change which is lowest.", "r²SCAN can choose the wrong magnetic order, or give one to a crystal that really has none."], "caution": "Some of these results are doubtful; see the notes after them.", "structure": {"cell": {"a": 5.294, "c": 10.319}, "sites": [["La", "2b", 0, 0, 0], ["Sc", "2c", "1/3", "2/3", 0.25], ["Ir", "2d", "2/3", "1/3", 0.25], ["O", "12i", 0.0238, 0.3765, 0.6442]], "relaxed_in": "r²SCAN", "starting_structure": "a calculated one from the Alexandria database"}, "values": {"electron_mass_mₑ": 6.1, "electron_masses_by_direction_mₑ": {"in the ab plane": 6.4, "along c": 5.6}, "electron_density_of_states_mass_mₑ": 11, "effective_density_of_conduction_states_at_300_K_per_cm3": 9.5e+20, "distance_to_the_next_conduction_band_of_its_spin_eV": 0.0, "hole_mass_mₑ": 3.3, "hole_masses_by_direction_mₑ": {"in the ab plane": 3.7, "along c": 2.7}, "hole_density_of_states_mass_mₑ": 3.4, "effective_density_of_valence_states_at_300_K_per_cm3": 1.5e+20, "distance_to_the_next_valence_band_of_its_spin_eV": 0.04}, "ground_state": {"method": "r²SCAN", "program": "dft", "energy_above_hull_meV_per_atom": 20, "magnetic_order": "antiferromagnetic", "kind_of_order_is_decided_in_this_method": false}, "notes_on_the_results": {"notes": ["The gap of these bands, 0.85 eV, is well under HSE06's, 2.01, so their edges may be other states than the real ones, or have other shapes.", "The magnetic cell is twice as large as the crystal's primitive cell. That folds the bands, so the next band can be the same one, brought from another wavevector.", "The remaining notes are on the crystal's structure and ground state.", "The magnetic order is undecided, since the states that were compared may fill their orbitals differently.", "The ground state's band edges weren't searched for again with spin–orbit coupling, so its gap with that may be too wide.", "Without a U, the gap in r²SCAN of a compound with moments on an open d shell can be several times too narrow."]}, "run_times": {"this_property": ["r²SCAN single point with band energies, 6 runs (36 atoms, 90 k-points, spin-polarised): from 25 s (bands at 1 k-point) to 3.1 min (bands at 320 k-points) on 16 vCPUs (AMD EPYC), summing to 11 min.", "BoltzTraP2, band interpolation and Boltzmann transport (36 atoms, 24 bands, 497 irreducible k-points): 6 s on 4 vCPUs (Intel Xeon).", "Together these used 3.0 vCPU-hours."]}}